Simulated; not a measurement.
{"formula": "Co2Ni8Zn", "space_group": "C2/m", "property": "magnetocrystalline anisotropy and orbital moments", "method": {"name": "r²SCAN with spin–orbit coupling, in the projected form, by second variation, summed by tetrahedra, without the spins' canting", "program": "dft", "known_error": "On 20 ferromagnetic metals in our tests, given their measured structures and orders, it had the measured easy direction for 16 and the anisotropy constant within a factor of two for 10, but another order can reverse its sign. r²SCAN has no unique form for spins that can tilt. On 60 random magnets with small cells, in the DFT code but with smearing, older PAW data and coarser k-meshes, the spin–orbit part in its multicollinear form, which we trust less, differed from the projected form's by a median of 21%, and had the other sign for 6."}, "notes": ["The anisotropy field is 2K/M, the magnetic hardness is √(K/μ₀M²), and the bound on the energy product is for a coercivity as large as that field.", "The anisotropy is for 0 K, and includes the dipolar energy. We haven't tested the orbital moments against measurements.", "An element's sites are numbered as they come in the structure.", "The remaining notes are on the crystal's structure and ground state.", "r²SCAN puts the magnetic metals Cr, Fe and Co too low in energy beside many of their compounds, so one that has been made can seem unstable, most of all where that element is among its competing phases.", "r²SCAN can give a metal moments that are too large, or that the real one lacks, and can choose the wrong order."], "values": {"anisotropy_constant_MJ_per_m3": 0.085, "anisotropy_energy_meV_per_magnetic_atom": 0.0063, "easy_axis": "[1 0 0.44]", "hard_axis": "[0.03 0 1]", "direction_is_clear_of_the_k_point_error": true, "anisotropy_field_T": 0.25, "magnetic_hardness_parameter": 0.38, "bound_on_the_energy_product_kJ_per_m3": 122, "spin_magnetisation_T": 0.87, "orbital_moments_μB": {"spins along [1 0 0.44]": {"Co": 0.081, "Ni1": 0.05, "Ni2": 0.047, "Ni3": 0.043, "Ni4": 0.045}, "spins along b": {"Co": 0.078, "Ni1": 0.048, "Ni2": 0.045, "Ni3": 0.041, "Ni4": 0.041}}}, "structure": {"cell": {"a": 12.651, "b": 3.516, "c": 5.485, "beta": 104.46}, "sites": [["Co", "4i", 0.2708, 0, 0.3643], ["Ni", "4i", 0.0916, 0, 0.4584], ["Ni", "4i", 0.1836, 0, 0.909], ["Ni", "4i", 0.3619, 0, 0.8131], ["Ni", "4i", 0.452, 0, 0.2776], ["Zn", "2a", 0, 0, 0]], "relaxed_in": "r²SCAN", "starting_structure": "a calculated one from the Alexandria database"}, "ground_state": {"method": "r²SCAN", "program": "dft", "energy_above_hull_meV_per_atom": 19, "magnetic_order": "ferromagnetic"}, "notes_on_the_results": {"notes": ["Spin–orbit coupling is added to the collinear state by second variation. In r²SCAN the spin moments within atomic spheres are Co 2.03, Ni1 0.73, Ni2 0.72, Ni3 0.68, Ni4 0.66, Zn −0.04 μB. The magnetic atoms are taken to be those of Co, Ni1, Ni2, Ni3 and Ni4.", "The easiest direction is [1 0 0.44]. Spins along b cost 0.0063 meV per magnetic atom more, and along [0.03 0 1], the hardest, 0.0268. The barrier between the first two is K = 0.085 MJ/m³, to within about 0.026 from the k-points and how they are summed.", "In meV per magnetic atom, the energy along b less that along [1 0 0.44] is made of +0.0102 from spin–orbit coupling in second variation with smearing, +0.0003 from removing the smearing and −0.0042 from the dipolar fields between the atoms (without a sample's shape). Half the change in each element's spin–orbit energy is Co +0.0181, Ni −0.0075, Zn −0.0004. That splits what two elements cause together equally between them, and would add up to the first part if second order were exact.", "Orbital moments are means over a site's atoms, projected on orthogonalised (Löwdin) atomic orbitals, in second variation, and positive where parallel to the atom's spin.", "The dipolar part is summed over the spin density of the run without spin–orbit coupling. It leaves out each atom's field on itself, taking an atom to be all the points that lie nearest to it.", "In its projected form, r²SCAN sees the spin density only along the direction that is being tested, so a tilt of the spins away from that direction has no exchange field. Symmetry lets the spins cant when they lie along some of these directions. The projected form leaves out the energy of that canting, which can exceed the whole anisotropy, and reverse its sign.", "The finest k-mesh has 3,240 points. The directions' energies are summed on it by tetrahedra, which have no smearing but converge more slowly with the k-mesh. The density, the spin and orbital moments and the elements' shares have a Gaussian smearing of 0.1 eV. The PAW data and the cutoff, of 561 eV, are the defaults of the DFT code."]}, "run_times": {"this_property": ["r²SCAN single point (11 atoms, 405 k-points, spin-polarised): 36 s on 8 vCPUs (Intel Xeon).", "NumPy and SciPy, dipolar sum over the spin density: 5 s on 8 vCPUs (Intel Xeon).", "r²SCAN single point with force-theorem magnetic anisotropy, continued from the converged state (11 atoms, 405 k-points, 3,240-point k-mesh for the non-self-consistent bands, spin-polarised): 7.9 min on 8 vCPUs (Intel Xeon).", "Together these used 69 vCPU-minutes."]}}